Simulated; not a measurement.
{"formula": "SrB2Se6", "space_group": "Cmc2_1", "property": "electric field gradients and quadrupole couplings", "method": {"name": "r²SCAN+rVV10", "program": "dft", "known_error": "In our tests on 74 crystals, 83 quadrupole couplings of various elements lay typically 10% from the measured ones, and within 25% four times in five, though small ones can be far off."}, "notes": ["The gradients are for atoms at rest. Vzz is the tensor's principal value of largest size. A coupling is the size of eQVzz/h, for the isotope's tabulated quadrupole moment Q (Stone, IAEA, INDC(NDS)-0833, 2021). A site's number counts its element's sites in the structure's order.", "The remaining notes are on the crystal's structure and ground state.", "The gap in r²SCAN+rVV10 is typically 20 to 30% too narrow, by our tests."], "caution": "Some of these results are doubtful; see the notes after them.", "structure": {"cell": {"a": 12.31, "b": 6.878, "c": 10.429}, "sites": [["Sr", "4a", 0, 0.2133, 0], ["B", "8b", 0.1074, 0.2818, 0.4418], ["Se", "4a", 0, 0.1561, 0.3109], ["Se", "4a", 0, 0.3477, 0.5905], ["Se", "8b", 0.1776, 0.4858, 0.8547], ["Se", "8b", 0.2071, 0.0924, 0.531]], "relaxed_in": "r²SCAN+rVV10", "starting_structure": "a guess, made by putting other elements into another crystal's structure, and relaxing or resizing it with learned potentials"}, "values": {"sites": {"Sr": {"Vzz_1e21_V_per_m2": -2.62, "asymmetry": 0.23, "isotope": "87Sr", "quadrupole_coupling_size_MHz": 19.3, "highest_NQR_line_MHz": 3.2}, "B": {"Vzz_1e21_V_per_m2": -0.29, "asymmetry": 0.84, "Vzz_axis": "at 26° to its shortest bond (to Se)", "isotope": "11B", "quadrupole_coupling_size_MHz": 0.287, "highest_NQR_line_MHz": 0.159}, "Se1": {"Vzz_1e21_V_per_m2": -26.5, "asymmetry": 0.26}, "Se2": {"Vzz_1e21_V_per_m2": -25.9, "asymmetry": 0.34}, "Se3": {"Vzz_1e21_V_per_m2": 47.2, "asymmetry": 0.87}, "Se4": {"Vzz_1e21_V_per_m2": 49.1, "asymmetry": 0.79}}}, "ground_state": {"method": "r²SCAN+rVV10", "program": "dft", "energy_above_hull_meV_per_atom": 17, "magnetic_order": "none"}, "notes_on_the_results": {"notes": ["By Löwdin's projections, B's p orbital along the axis of Vzz holds 0.81 electrons, and the two across it 0.77 each on average. These counts move charge from anions to cations, so they compare only between sites with like neighbours, and to about 0.03 electron. In our tests an imbalance of under 0.2 electron followed the gradient poorly.", "Where the asymmetry is near 1, Vzz's sign and axis say little.", "The remaining notes are on the crystal's structure and ground state.", "Learned potentials relaxed some other structures of this formula and put them higher, and DFT didn't calculate them, so one may still be lower."]}, "run_times": {"this_property": ["r²SCAN+rVV10 single point with electric field gradients (18 atoms, 108 k-points): 18 s on 16 vCPUs (AMD EPYC).", "r²SCAN+rVV10 single point (18 atoms, 108 k-points): 28 s on 16 vCPUs (AMD EPYC).", "Together these used 12 vCPU-minutes."]}}